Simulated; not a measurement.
{"formula": "Ti2GeO6", "space_group": "Ibam", "property": "infrared spectrum", "method": {"name": "r²SCAN, from the harmonic vibrations at Γ and the Born charges", "program": "dft", "known_error": "In our tests of r²SCAN on 200 measured infrared and Raman lines of 41 crystals, half of the frequencies were within 1.6% and nine in ten within 7%, soft ones worst, but no intensity was compared with a measurement."}, "notes": ["By symmetry, the optical modes are 7Ag + 8B1g + 6B2g + 6B3g, seen in Raman spectra alone; 5B1u + 7B2u + 7B3u, seen in infrared spectra alone; and 5Au, seen in neither.", "Only a few kinds of bond are examined in naming a mode's motion, so it may also stretch others.", "The lines are at their harmonic, transverse frequencies, and a negative one is imaginary. Stability away from Γ wasn't calculated. Intensities are areas, averaged over directions and for a mole of the formula as it's written. A relative one has the largest as 100, and is null where symmetry forbids the line. Brackets give the direction of the field that is absorbed. Only the main shares of the kinetic energy are given.", "The remaining notes are on the crystal's structure and ground state.", "In a wide-gap oxide of Ti, V, Nb, Ta, Mo or W, the gap in r²SCAN is typically 0 to 15% below the measured edge of absorption, by our tests."], "caution": "Some of these results are doubtful; see the notes after them.", "values": {"infrared_active_lines": 19, "strongest_line_cm-1": null, "as_calculated_for_the_unstable_structure": {"strongest_line_cm-1": 758, "its_intensity_km_per_mol": 3298, "total_intensity_km_per_mol": 11294, "highest_polar_longitudinal_frequency_cm-1": 1033, "lines": [{"frequency_cm-1": -44, "symmetry": "B3g", "relative_intensity": null, "raman_active": true, "kinetic_energy": "O 83%"}, {"frequency_cm-1": 28, "symmetry": "B2g", "relative_intensity": null, "raman_active": true, "kinetic_energy": "O 55%, Ge 34%"}, {"frequency_cm-1": 66, "symmetry": "B3g", "relative_intensity": null, "raman_active": true, "kinetic_energy": "O 63%, Ge 37%"}, {"frequency_cm-1": 74, "symmetry": "B1g", "relative_intensity": null, "raman_active": true, "kinetic_energy": "O 55%, Ti 41%"}, {"frequency_cm-1": 84, "symmetry": "B2g", "relative_intensity": null, "raman_active": true, "kinetic_energy": "O 74%, Ti 26%"}, {"frequency_cm-1": 119, "symmetry": "B1u (∥ c)", "relative_intensity": 0, "raman_active": false, "kinetic_energy": "O 97%"}, {"frequency_cm-1": 137, "symmetry": "Ag", "relative_intensity": null, "raman_active": true, "kinetic_energy": "Ti 71%, O 29%"}, {"frequency_cm-1": 153, "symmetry": "B1g", "relative_intensity": null, "raman_active": true, "kinetic_energy": "O 48%, Ge 37%, Ti 15%"}, {"frequency_cm-1": 169, "symmetry": "Au", "relative_intensity": null, "raman_active": false, "kinetic_energy": "O 95%"}, {"frequency_cm-1": 173, "symmetry": "B2u (∥ b)", "relative_intensity": 1, "raman_active": false, "kinetic_energy": "O 69%, Ge 18%"}, {"frequency_cm-1": 177, "symmetry": "B3u (∥ a)", "relative_intensity": 0, "raman_active": false, "kinetic_energy": "O 59%, Ti 23%, Ge 18%"}, {"frequency_cm-1": 186, "symmetry": "B3u (∥ a)", "relative_intensity": 0, "raman_active": false, "kinetic_energy": "O 75%, Ti 20%"}, {"frequency_cm-1": 195, "symmetry": "Ag", "relative_intensity": null, "raman_active": true, "kinetic_energy": "O 75%, Ti 25%"}, {"frequency_cm-1": 196, "symmetry": "Au", "relative_intensity": null, "raman_active": false, "kinetic_energy": "O 77%, Ti 23%"}, {"frequency_cm-1": 205, "symmetry": "B3g", "relative_intensity": null, "raman_active": true, "kinetic_energy": "O 59%, Ti 23%, Ge 18%"}, {"frequency_cm-1": 238, "symmetry": "B3u (∥ a)", "relative_intensity": 0, "raman_active": false, "kinetic_energy": "O 60%, Ti 36%"}, {"frequency_cm-1": 241, "symmetry": "B1u (∥ c)", "relative_intensity": 4, "raman_active": false, "kinetic_energy": "O 95%"}, {"frequency_cm-1": 243, "symmetry": "B2g", "relative_intensity": null, "raman_active": true, "kinetic_energy": "O 62%, Ge 31%"}, {"frequency_cm-1": 263, "symmetry": "B1u (∥ c)", "relative_intensity": 9, "raman_active": false, "kinetic_energy": "O 66%, Ge 33%"}, {"frequency_cm-1": 267, "symmetry": "B2g", "relative_intensity": null, "raman_active": true, "kinetic_energy": "O 98%"}, {"frequency_cm-1": 270, "symmetry": "B3g", "relative_intensity": null, "raman_active": true, "kinetic_energy": "O 83%, Ti 16%"}, {"frequency_cm-1": 281, "symmetry": "B2u (∥ b)", "relative_intensity": 12, "raman_active": false, "kinetic_energy": "O 76%, Ti 22%"}, {"frequency_cm-1": 284, "symmetry": "Au", "relative_intensity": null, "raman_active": false, "kinetic_energy": "O 91%"}, {"frequency_cm-1": 290, "symmetry": "B1g", "relative_intensity": null, "raman_active": true, "kinetic_energy": "O 66%, Ti 23%"}, {"frequency_cm-1": 308, "symmetry": "B2u (∥ b)", "relative_intensity": 0, "raman_active": false, "kinetic_energy": "O 72%, Ti 25%"}, {"frequency_cm-1": 315, "symmetry": "Ag", "relative_intensity": null, "raman_active": true, "kinetic_energy": "O 92%"}, {"frequency_cm-1": 336, "symmetry": "B1g", "relative_intensity": null, "raman_active": true, "kinetic_energy": "O 95%"}, {"frequency_cm-1": 371, "symmetry": "Ag", "relative_intensity": null, "raman_active": true, "kinetic_energy": "O 91%"}, {"frequency_cm-1": 405, "symmetry": "B3u (∥ a)", "relative_intensity": 7, "raman_active": false, "kinetic_energy": "O 71%, Ge 28%"}, {"frequency_cm-1": 425, "symmetry": "B1g", "relative_intensity": null, "raman_active": true, "kinetic_energy": "Ge 42%, Ti 42%, O 15%"}, {"frequency_cm-1": 432, "symmetry": "Au", "relative_intensity": null, "raman_active": false, "kinetic_energy": "Ti 53%, O 47%"}, {"frequency_cm-1": 432, "symmetry": "B2u (∥ b)", "relative_intensity": 2, "raman_active": false, "kinetic_energy": "Ge 44%, Ti 32%, O 24%"}, {"frequency_cm-1": 500, "symmetry": "B1u (∥ c)", "relative_intensity": 2, "raman_active": false, "kinetic_energy": "Ti 52%, Ge 29%, O 19%"}, {"frequency_cm-1": 503, "symmetry": "B3g", "relative_intensity": null, "raman_active": true, "kinetic_energy": "Ti 40%, Ge 34%, O 26%"}, {"frequency_cm-1": 519, "symmetry": "Ag", "relative_intensity": null, "raman_active": true, "kinetic_energy": "Ti 59%, O 41%"}, {"frequency_cm-1": 532, "symmetry": "B2g", "relative_intensity": null, "raman_active": true, "kinetic_energy": "Ti 45%, Ge 30%, O 25%"}, {"frequency_cm-1": 547, "symmetry": "B3u (∥ a)", "relative_intensity": 0, "raman_active": false, "kinetic_energy": "Ti 56%, O 33%"}, {"frequency_cm-1": 589, "symmetry": "B2u (∥ b)", "relative_intensity": 2, "raman_active": false, "kinetic_energy": "Ti 55%, O 45%", "motion": "stretches Ti–O"}, {"frequency_cm-1": 596, "symmetry": "B1g", "relative_intensity": null, "raman_active": true, "kinetic_energy": "Ti 55%, O 45%", "motion": "stretches Ti–O"}, {"frequency_cm-1": 651, "symmetry": "B3u (∥ a)", "relative_intensity": 90, "raman_active": false, "kinetic_energy": "O 78%, Ti 22%", "motion": "stretches Ti–O"}, {"frequency_cm-1": 652, "symmetry": "Ag", "relative_intensity": null, "raman_active": true, "kinetic_energy": "O 78%, Ti 22%", "motion": "stretches Ti–O"}, {"frequency_cm-1": 754, "symmetry": "B1g", "relative_intensity": null, "raman_active": true, "kinetic_energy": "O 81%, Ti 18%", "motion": "stretches Ti–O"}, {"frequency_cm-1": 758, "symmetry": "B2u (∥ b)", "relative_intensity": 100, "raman_active": false, "kinetic_energy": "O 82%, Ti 17%", "motion": "stretches Ti–O"}, {"frequency_cm-1": 825, "symmetry": "B1u (∥ c)", "relative_intensity": 95, "raman_active": false, "kinetic_energy": "O 86%", "motion": "stretches Ti–O and Ge–O"}, {"frequency_cm-1": 829, "symmetry": "B2g", "relative_intensity": null, "raman_active": true, "kinetic_energy": "O 85%", "motion": "stretches Ti–O and Ge–O"}, {"frequency_cm-1": 836, "symmetry": "B3g", "relative_intensity": null, "raman_active": true, "kinetic_energy": "O 86%", "motion": "stretches Ti–O and Ge–O"}, {"frequency_cm-1": 967, "symmetry": "B2u (∥ b)", "relative_intensity": 4, "raman_active": false, "kinetic_energy": "O 95%", "motion": "stretches Ti–O and Ge–O"}, {"frequency_cm-1": 971, "symmetry": "B1g", "relative_intensity": null, "raman_active": true, "kinetic_energy": "O 95%", "motion": "stretches Ti–O"}, {"frequency_cm-1": 986, "symmetry": "B3u (∥ a)", "relative_intensity": 14, "raman_active": false, "kinetic_energy": "O 89%", "motion": "stretches Ge–O and Ti–O"}, {"frequency_cm-1": 1018, "symmetry": "Ag", "relative_intensity": null, "raman_active": true, "kinetic_energy": "O 94%", "motion": "stretches Ti–O and Ge–O"}, {"frequency_cm-1": 1023, "symmetry": "Au", "relative_intensity": null, "raman_active": false, "kinetic_energy": "O 89%", "motion": "stretches Ti–O and Ge–O"}]}}, "structure": {"cell": {"a": 5.346, "b": 11.778, "c": 9.852}, "sites": [["Ti", "8j", 0.2305, 0.335, 0], ["Ge", "4a", 0, 0, 0.25], ["O", "8j", 0.0996, 0.7023, 0], ["O", "16k", 0.1903, 0.0852, 0.3502]], "relaxed_in": "r²SCAN", "starting_structure": "a calculated one from the Alexandria database"}, "ground_state": {"method": "r²SCAN", "program": "dft", "energy_above_hull_meV_per_atom": 119, "magnetic_order": "none"}, "notes_on_the_results": {"notes": ["The second strongest line, at 825 cm⁻¹, is 95% as strong as the strongest, so a small error could make them change places. No line or strength counts as a value, since the structure is unstable.", "The Born charges, as means over directions and each element's atoms, are 4.28 for Ti, 4.23 for Ge and −2.13 for O. A line's dipole needn't follow from the mean Born charges, since their principal values run from 3.02 to 5.02 for Ge and from −5.05 to −0.62 for O.", "An imaginary frequency means that in r²SCAN the crystal would distort along that vibration. Moving the atoms along the vibration at 44i cm⁻¹ would lower the space group to C2/c.", "The remaining notes are on the crystal's structure and ground state.", "The crystal's relaxation began in space group C2/c with 18 atoms in the primitive cell, and ended within 0.03 Å of the higher symmetry of space group Ibam."]}, "run_times": {"this_property": ["r²SCAN DFPT Γ-point phonons, permittivity and Born charges with their ground state (18 atoms, 36 k-points, further k-points of its own for the field's response): 42 s on 16 vCPUs (AMD EPYC)."]}}